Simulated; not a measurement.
{"formula": "AgAlS2", "space_group": "I-42d", "property": "point defect", "of": {"defect": "P on S's site"}, "method": {"name": "r²SCAN supercell at one k-point, searched from several starting structures in PBEsol, corrected for its size, and set against HSE06's band edges", "program": "VASP 6.6.1, with our DFT code for the band edges and the permittivity, and pydefect 0.10.1 for the correction", "known_error": "Twenty-four acceptors' levels were 0.26 eV from measured ones on average, and mostly too deep; formation energies were 0.5 eV off for Schottky and Frenkel pairs, nearly all in halides, and a like calculation of neutral oxygen vacancies was 0.8 eV off."}, "notes": ["Charges from +1 to −1 were calculated, in a supercell of 48 atoms whose images lie 10.4 Å apart. There, at one mean-value k-point, away from Γ, VASP relaxed six defect structures with PBEsol, and then, with r²SCAN, the best at each charge that the defect held. A relaxation stops, often at its first step in the second functional, once it is predicted to gain under 4 meV more in the first or 8 meV in the second, and that gain is counted. One that runs out of steps may have up to 50 meV left. The size correction (after Kumagai and Oba) uses a static permittivity of 7.5 to 7.7 by axis.", "The remaining notes are on the crystal's structure and ground state.", "r²SCAN puts Cu's and Ag's filled d levels too high, so such a compound's gap is typically 0.6 to 1.1 eV too narrow, and can close."], "caution": "Some of these results are doubtful; see the notes after them.", "structure": {"cell": {"a": 5.732, "c": 10.34}, "sites": [["Ag", "4a", 0, 0, 0], ["Al", "4b", 0, 0, 0.5], ["S", "8d", 0.2953, 0.25, 0.125]], "relaxed_in": "r²SCAN", "starting_structure": "a measured one from the Crystallography Open Database"}, "values": {"host_band_gap_eV": 3.15, "stable_charges": [1, 0, -1], "transition_levels": [{"charges": "+1/0", "above_valence_band_eV": 0.46, "below_conduction_band_eV": 2.69}, {"charges": "0/-1", "above_valence_band_eV": 1.55, "below_conduction_band_eV": 1.6}], "formation_energy_with_fermi_level_at_valence_band_top_eV": {"+1": 0.71, "0": 1.17, "-1": 2.72}, "formation_energy_with_fermi_level_in_mid_gap_eV": 1.15, "growth_for_these_energies": {"favours_the_defect": "most", "chemical_potentials_from_elements_at_0_K_eV": {"P": -0.08, "S": -1.08}, "in_equilibrium_with": ["elemental Ag", "solid Al₂S₃ from the Materials Project", "solid Ag₃P₁₁ from the Materials Project"]}, "unpaired_electrons": {"+1": 0, "0": 1, "-1": 0}, "capture_of_a_carrier": {"charge_before": 0, "captures": "electron", "zero_phonon_line_eV": 1.6, "relaxation_energy_eV": 0.23, "mean_phonon_energy_meV": 44, "huang_rhys_factor": 5.3, "classical_barrier_to_nonradiative_capture_eV": 2.05, "emission_peak_if_radiative_eV": 1.37, "emission_width_at_300_K_eV": 0.28}}, "ground_state": {"method": "r²SCAN", "program": "our DFT code", "energy_above_hull_meV_per_atom": 0, "magnetic_order": "none"}, "notes_on_the_results": {"notes": ["Aligned by the mean electrostatic potential, HSE06's valence-band top lies 0.56 eV below r²SCAN's, and its conduction-band bottom 0.11 eV above r²SCAN's, whose gap is 2.48 eV with the supercell's settings. Unless it is said below, a deep level stays put while those edges move, so its depth changes by that edge's shift.", "At a charge of −1, it has 2 Al at 2.25 Å and 2 Ag at 2.43 Å, where S had 2 Al at 2.26 Å and 2 Ag at 2.57 Å. At a charge of 0, with one unpaired electron and 71% of the atoms' spin on one P and two Ag, it has 2 Al at 2.31 Å and 2 Ag at 2.44 Å, where S had 2 Al at 2.26 Å and 2 Ag at 2.57 Å. At a charge of +1, it has 2 Al at 2.34 Å and 2 Ag at 2.45 Å, where S had 2 Al at 2.26 Å and 2 Ag at 2.57 Å.", "At a charge of 0 the defect can capture an electron from the conduction-band bottom, which frees 1.60 eV. The atoms then move, by 1.6 amu^½ Å in mass-weighted distance, and give 0.23 eV to phonons, so the emission peaks at 1.37 eV. Of that relaxation, 0.11 eV is the correction for the cell's size, mostly for the ions' polarisation beyond it. The motion and its forces are only those within the cell. By the forces that set off that motion, the phonons' mean energy is 44 meV, and so the Huang–Rhys factor is 5.3. That makes the band 0.24 eV wide at half its height in the cold, and 0.28 eV at 300 K. The two states' parabolas cross 2.0 eV up, which is the classical barrier to capture without light. Any error in HSE06's gap passes into these energies. Stiff modes rule the phonons' mean energy, so the Huang–Rhys factor is a lower bound. In our tests in GaN, this method's emission peaks were 0.15 to 0.9 eV too low.", "With the Fermi level less than 0.43 eV below the conduction-band bottom its energy is below zero, so it would form until it had pushed the Fermi level back.", "The level (+1/0) lies inside r²SCAN's own valence band, and would leave the gap if it moved with that edge to HSE06's. Only the nearest neighbours are listed, so longer bonds may be left out. HSE06 often makes so wide a gap too narrow, by a few tenths of an eV or, in the widest, by over 2 eV, so levels may lie further from one edge or both than is given, and one just inside the true gap may be missed. The edges' error also passes into the formation energies of charged states, and of those with a shallow or localised carrier."]}, "run_times": {"this_property": ["Our DFT code, r²SCAN single point (8 atoms, 75 k-points): 3 s on 4 vCPUs (AMD EPYC).", "Our DFT code, HSE06 single point with band energies (8 atoms, 75 k-points, bands at 2 k-points): 19 s on 16 vCPUs (AMD EPYC).", "Our DFT code, r²SCAN single point with band energies (8 atoms, 5×5×5 k-mesh, bands at 4 k-points): 4 s on 4 vCPUs (AMD EPYC).", "Our DFT code, r²SCAN DFPT Γ-point phonons, permittivity and Born charges with their ground state (8 atoms, 5×5×5 k-mesh, 5×5×5 k-mesh for the density and further k-points of its own for the field's response): 40 s on 16 vCPUs (Intel Xeon).", "pydefect, finite-size charge corrections, 13 runs: 2 to 3 s each on 4 vCPUs (AMD EPYC), summing to 30 s.", "Its runs, timed or not, include those on the perfect crystal, and any on an element, but not those behind its hull of competing phases."]}}